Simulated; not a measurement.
{"formula": "Nb4AuInC2", "space_group": "P-6m2", "property": "plasma frequency and Fermi velocity", "method": {"name": "r²SCAN", "program": "The DFT code and BoltzTraP2 26.3.1", "known_error": "In our tests on 28 metals, its plasma frequencies missed the measured ones by 13% in the median and were mostly too high, most of all in the magnets Fe and FeSn, at 1.7 and 2.6 times the measured."}, "notes": ["BoltzTraP2 interpolated the bands from 144 irreducible k-points. The sums over the Fermi surface are at 300 K, without spin–orbit coupling. The plasma frequency is Drude's, unscreened. All electrons are taken to have one mean free path λ, which isn't calculated. Correlations that make electrons heavier are left out."], "structure": {"cell": {"a": 3.177, "c": 14.081}, "sites": [["Nb", "2g", 0, 0, 0.3278], ["Nb", "2h", "1/3", "2/3", 0.1589], ["Au", "1a", 0, 0, 0], ["In", "1d", "1/3", "2/3", 0.5], ["C", "2i", "2/3", "1/3", 0.2423]], "relaxed_in": "r²SCAN", "starting_structure": "a calculated one from the Open Quantum Materials Database"}, "values": {"plasma_frequency_eV": 3.63, "rms_fermi_velocity_1e5_m_per_s": 4.5, "resistivity_times_mean_free_path_1e-16_ohm_m2": 18.3, "lowest_plasma_frequency_eV": 2.56, "highest_plasma_frequency_eV": 4.06, "resistivity_times_mean_free_path_along_best_axis_1e-16_ohm_m2": 14.3, "resistivity_times_mean_free_path_along_worst_axis_1e-16_ohm_m2": 40.2}, "ground_state": {"method": "r²SCAN", "program": "dft", "energy_above_hull_meV_per_atom": 4, "magnetic_order": "none"}, "notes_on_the_results": {"notes": ["The plasma frequency is 4.06 eV in the ab plane and 2.56 along c, with a root mean square of 3.63. On their own k-mesh, these sums have 0.38 states per eV and atom at the Fermi level.", "The resistivity times λ is 14.3 × 10⁻¹⁶ Ω m² in the ab plane and 40.2 along c, with a harmonic mean of 18.3."]}, "run_times": {"this_property": ["r²SCAN single point with band energies, 2 runs (8 atoms, 432 k-points): 17 s (bands at 81 k-points) and 25 s (bands at 144 k-points) on 4 vCPUs (AMD EPYC).", "r²SCAN single point with band energies (8 atoms, 432 k-points, bands at 320 k-points): 15 s on 16 vCPUs (AMD EPYC).", "BoltzTraP2, band interpolation and Boltzmann transport, 2 runs (8 atoms, 6 bands): 5 s (144 irreducible k-points) and 6 s (81 irreducible k-points) on 4 vCPUs (AMD EPYC).", "Together these used 7.5 vCPU-minutes."]}}